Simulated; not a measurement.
{"formula": "ScHfNiIr", "space_group": "F-43m", "property": "optical response and colour of a metal", "method": {"name": "r²SCAN", "program": "dft", "known_error": "In our tests on 21 metals, its reflectance near 633 nm missed the measured one by 4 percentage points in the median, but by 19 to 28 in copper, TiN and AuAl₂, and in an earlier test by 38 in VN."}, "notes": ["The spectrum is that of independent particles, without local fields or spin–orbit coupling. The free electrons' damping isn't calculated, but taken as 0.1 eV. The transitions between bands are smeared by 0.1 eV, and their lifetimes, which would smooth peaks and dips, are left out.", "A reflectance is a flat surface's at normal incidence, and the colour is that of its mirror reflection in daylight. They and ε are means over polarisations. The film is free-standing and has that mean ε, and the sunlight is AM1.5G. The sphere is far smaller than the wavelength, and a value for a range is a mean over photon energy. The dip is the lowest clear local minimum from 390 to 750 nm, and its place is only rough.", "These are the figures of the magnetic order that is given, and can change much with that order. The plasma energy and colour can be far off if the moments are false. Its magnetic order, with its orbitals, has less symmetry than the structure, and so adds to any difference between polarisations. Domains, or warmth, would average that part out.", "The lowest plasmon is taken as the first energy at which ε₁ rises through zero with an ε₂ under 2, or under 5 if that zero is sharp. The strongest peak of energy loss can lie far higher. Over 8 eV ε₁ often grazes zero, so the plasmon can be many eV wide, and another zero could have counted. Its energy hasn't been tested against measurement."], "caution": "The crystal's structure or ground state is in some doubt; see the notes after the results.", "values": {"unscreened_plasma_energy_of_free_electrons_eV": 3.73, "lowest_plasmon_eV": 13.36, "interband_onset_eV": null, "reflectance_percent": {"450 nm": 34, "550 nm": 36, "633 nm": 44, "650 nm": 45}, "permittivity_at_633_nm": {"ε1": -0.58, "ε2": 10}, "dip_in_reflectance": {"wavelength_nm": 430, "reflectance_percent": 33}, "interband_ε2": {"0.5 eV": 81, "0.75 eV": 59, "1 eV": 37, "1.25 eV": 21, "1.5 eV": 13, "2 eV": 10, "3 eV": 8.6, "5 eV": 13}, "plasmonic_quality_−ε1/ε2_at_633_nm": 0.06, "colour_CIELAB": {"L*": 68, "a*": 5, "b*": 5, "C*": 7}, "sunlight_absorbed_by_an_opaque_piece_percent": 45, "daylight_through_a_10_nm_film_percent": 43, "width_of_hyperbolic_range_eV": null, "absorption_of_a_small_sphere_in_water_um2_per_um3": {"400 to 700 nm": 17, "700 to 1350 nm": 7.5}, "mean_interband_ε2_from_800_to_2500_nm": 39}, "structure": {"cell": {"a": 6.412}, "sites": [["Sc", "4a", 0, 0, 0], ["Hf", "4b", 0.5, 0.5, 0.5], ["Ni", "4c", 0.25, 0.25, 0.25], ["Ir", "4d", 0.75, 0.75, 0.75]], "relaxed_in": "r²SCAN", "starting_structure": "a calculated one from the Alexandria database"}, "ground_state": {"method": "r²SCAN", "program": "dft", "energy_above_hull_meV_per_atom": 24, "magnetic_order": "antiferromagnetic", "kind_of_order_is_decided_in_this_method": false}, "notes_on_the_results": {"notes": ["The free electrons' plasma energy is 3.73 eV (3.9 at 45° from c, 3.9 at 35° from a and 3.5 at 55° from a). The mean ε₁ first rises through zero at 2.02 eV, but with an ε₂ of 10 that is too damped to count as a plasmon. The lowest zero that is sharp, or has little loss, is the plasmon at 13.36 eV.", "Up to 8 eV, the mean ε₂ of the transitions between bands has local peaks of 17 at 4.0 eV and 13 at 6.0 eV. It is already over 1 at 0.3 eV, the lowest energy that is looked at, so no onset is given. A clear window, in which it stays under 1 just above the plasmon, is looked for only where the plasmon lies under 5 eV.", "Between 0.5 and 5 eV, a small sphere of it in water absorbs with its most prominent peak at 2.09 eV, where its cross-section for each volume is 20 μm² per μm³ and ε is 0.53 + 9.1i for the polarisation that absorbs most. By 5 eV that cross-section has risen further, to 39. The sphere's plasmon needs ε₁ near −3.5 and a small ε₂.", "From 5.72 eV to 5.88 eV, ε₁ is negative for one polarisation and positive for another. But to count as hyperbolic it has to be larger in size than ε₂ in both, and no such range is 0.05 eV wide. Within that stretch it comes nearest at 5.80 eV, where ε is −0.22 + 11i at 35° from b and 0.18 + 11i at 55° from a.", "The order of its spins splits polarisations that the structure makes alike, so its contrast between polarisations and any hyperbolic range may owe something to that order, and aren't given as values.", "The remaining notes are on the crystal's structure and ground state.", "The magnetic order is undecided, since the lowest states are too close to rank with confidence. Only some starts reach its moments, and DFT often gives such a metal moments that the real one lacks, so this one's may not be real."]}, "run_times": {"this_property": ["r²SCAN single point with independent-particle optics (8 atoms, 1,728 k-points, 153 bands, k·p interpolation between the k-points, spin-polarised): 2.6 min on 16 vCPUs (AMD EPYC)."]}}